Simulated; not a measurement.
{"formula": "BaZn3In2O7", "space_group": "P6_3mc", "property": "spin–orbit splittings at the band edges", "method": {"name": "r²SCAN with spin–orbit coupling", "program": "dft", "known_error": "In our tests on 11 semiconductors with no atom heavier than tellurium, r²SCAN's split-off energies were typically 5% under the measured ones (in Carrier and Wei, arXiv:cond-mat/0403409), while its gaps are usually too narrow, and its spin splittings have had only one test against measurement (Sakano et al., arXiv:1205.3005)."}, "notes": ["The bands, and so the gap, were made self-consistent with spin–orbit coupling, with no atom moved.", "The remaining notes are on the crystal's structure and ground state.", "The gap of an oxide of Zn, Cd, In or tetravalent Sn in r²SCAN is often half the real one."], "values": {"r²SCAN_gap_without_the_coupling_eV": 1.55, "r²SCAN_gap_with_the_coupling_eV": 1.54, "valence_top_at": "Γ", "conduction_bottom_at": "Γ", "valence_spin_splitting_meV": 0, "valence_spin_splitting_coefficient_α_eV_Å": "under 0.05", "conduction_spin_splitting_meV": 0, "conduction_spin_splitting_coefficient_α_eV_Å": "under 0.05"}, "structure": {"cell": {"a": 6.354, "c": 10.337}, "sites": [["Ba", "2b", "1/3", "2/3", 0], ["Zn", "6c", 0.1766, 0.8234, 0.3407], ["In", "2a", 0, 0, 0.0982], ["In", "2b", "1/3", "2/3", 0.6567], ["O", "2a", 0, 0, 0.2985], ["O", "6c", 0.1744, 0.8256, 0.5313], ["O", "6c", 0.4921, 0.5079, 0.7824]], "relaxed_in": "r²SCAN", "starting_structure": "a calculated one from the Open Quantum Materials Database"}, "ground_state": {"method": "r²SCAN", "program": "dft", "energy_above_hull_meV_per_atom": 28, "magnetic_order": "none"}, "notes_on_the_results": {"notes": ["Without the coupling, neither edge is a threefold level that lies clear of the other bands, so no split-off energy is given.", "Spins at the valence edge: the band's two branches lie within 1 meV of each other. Near Γ they have no splitting that is linear in k, or one with a coefficient under 0.05 eV Å. The fit gives about 0.006, which is too small to be resolved here.", "Spins at the conduction edge: the band's two branches lie within 1 meV of each other. Near Γ they have no splitting that is linear in k, or one with a coefficient under 0.05 eV Å."]}, "run_times": {"this_property": ["r²SCAN+SOC single point with band energies (26 atoms, 48 k-points, with a search for the band edges over many further k-points): 75 s on 16 vCPUs (AMD EPYC)."]}}